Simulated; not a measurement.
{"formula": "BaFeIrP2", "space_group": "I-4m2", "property": "magnetic ground state among collinear orders", "method": {"name": "r²SCAN", "program": "dft", "known_error": "On metals of V to Ni other than oxides and halides in our tests, it told rightly whether a magnet has a net moment or is an antiferromagnet in 82 of 96, made strong magnets' net moments 14% too large on average, and gave moments to 13 of 22 that have no magnetic order. Its competing phases and elements may have used any of our builds. Put on one zero, their energies agreed within 0.13 meV per atom in nine of ten, but about one magnetic run in fifty ended in another state."}, "notes": ["The moments are spins alone, and a site's is that within a sphere whose radius is about 0.4 of its atom's shortest bond.", "The values with spin–orbit coupling rest on a further run, with no atom moved and the spins started along c. All the others leave it out.", "r²SCAN puts the magnetic metals Cr, Fe and Co too low in energy beside many of their compounds, so one that has been made can seem unstable, most of all where that element is among its competing phases.", "Plain r²SCAN's moments in the antiferromagnetic metals that we tested were about right where the measured ones are large, but 1 to 2 μB too high where those are about 2 μB or less. Plain r²SCAN also gives moments, small or large, to many metals that have no magnetic order."], "caution": "Some of these results are doubtful; see the notes after them.", "values": {"magnetic_order": "antiferromagnetic", "kind_of_order_is_decided_in_this_method": true, "net_moment_μB_per_formula_unit": 0.0, "site_moments_μB": {"Fe": [2.25, -2.25]}, "with_spin_orbit": {"sizes_of_spin_moments_μB": {"Fe": 2.27}}, "without_it_on_the_same_k_points": {"sizes_of_spin_moments_μB": {"Fe": 2.24}}, "list_of_orders": [{"order": "the ground state's order (spins opposed in all of the Fe–Fe pairs at 3.96 Å)", "energy_meV_per_magnetic_atom": -97}, {"order": "spins opposed in half of the Fe–Fe pairs at 3.96 Å (1.8 μB on Fe)", "energy_meV_per_magnetic_atom": -60}, {"order": "no moments", "energy_meV_per_magnetic_atom": 0}]}, "structure": {"cell": {"a": 3.96, "c": 12.5}, "sites": [["Ba", "2a", 0, 0, 0], ["Fe", "2c", 0, 0.5, 0.25], ["Ir", "2d", 0, 0.5, 0.75], ["P", "4e", 0, 0, 0.3455]], "relaxed_in": "r²SCAN", "starting_structure": "a calculated one from the Open Quantum Materials Database"}, "ground_state": {"method": "r²SCAN", "program": "dft", "energy_above_hull_meV_per_atom": 30}, "notes_on_the_results": {"notes": ["By their coarse meshes of k-points, the list's energies can be several meV off.", "Spins are opposed in all of the Fe–Fe pairs at 3.96 Å and in none at 5.60 Å. The spins form alternating (110) layers, 2.8 Å apart.", "This is the lowest state found from 11 collinear starts. The list's distances and energies, per Fe, are from rougher runs with fewer k-points, on one structure close to the final one. With the two compared states relaxed and with the full k-points, this state lies 26 meV per Fe below the state without moments.", "In its magnetic order, a distortion strains the crystal by up to 0.4%, which is averaged out in the structure that is given."]}}